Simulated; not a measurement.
{"fragment": "H2", "formula": "H2", "covered_by": "acac*, 4 in the cell, or 2.3 a nm²", "abbreviations": {"acac": "acetylacetonate, C5H7O2"}, "face": "Mo(110)", "about": "Part of a network of reactions for the thermal atomic layer deposition of Mo on itself. The slab was cut from the crystal at rev-vdW-DF2's lattice (a = 3.149 Å), and is 6.7 Å thick, with its lowest 50% of atoms held. In rev-vdW-DF2's tests of this slab with Cl, CO and an adatom, a finer k-mesh than the energies' moved an energy of adsorption by up to 0.03 eV (1.5%), a wider cell (where the site was the same) by 0.02 eV (0.8%), and more held layers by 0.02 eV (0.9%), where the percentages are of those energies' mean size. ", "method": "Plane-wave PAW DFT in our DFT code. rev-vdW-DF2 made the structures and vibrations, from starts that learned potentials proposed, and r²SCAN+rVV10, optB88-vdW and RPBE are single points on those structures. optB88-vdW is close kin to rev-vdW-DF2, so their agreement shows little. RPBE has no dispersion, so it binds large fragments too weakly, to the slab and to each other. A star marks what is adsorbed. Energies are electronic, with no zero-point energy unless they say so. PET-MAD ran with D3 dispersion. The slab is Mo100, with its lowest 50 atoms held, in a cell of 1.75 nm² by 25 Å, with a dipole correction. Its k-mesh is 2×2 shifted for structures and 3×3 for energies, which are extrapolated from a Gaussian smearing of 0.2 eV. Each energy had a search for lower electronic states. rev-vdW-DF2's also tested for a magnet, and the other methods have spin only where it found one. In a bond or a structure the slab's atoms are marked (s) and the layer's (l), and z is from the slab's highest atom under the layer alone. Atoms count as bonded within 1.22 times the sum of their covalent radii plus 0.1 Å, and hollows of different stacking aren't told apart. Wavenumbers are with the slab held still, so by the reduced mass the stretch of a bond to one of its atoms is too low, by up to about half where that atom is much the lighter. The layer is held still too, so the stretch of a heavy atom's bond to one of its light atoms can be several times too low. The layer's copies are spectators, and whatever the equation names is added to them. Every structure has that same count, which stay whole on the slab but are arranged anew, and its energy is taken against the layer alone, as its own search arranged it, which needn't be the lowest way. What is added can squeeze the spectators into the rest of a small cell, which can cost more than on a wide face at this coverage. Only a metal atom that is added, bare or in a complex, may bond to spectators, and not if one of its ligands is their like. Any other bond to one counts as another species, and so as another step. Whether such a layer would form, or last at a process's temperature, isn't tested here.", "the_layer_alone_in_rev-vdW-DF2": {"copies_by_their_bonds": {"C to 1 Mo (×2); C to 2 Mo; O to 2 Mo (×2)": 3, "C to 2 Mo (×3); O to 2 Mo; O to 3 Mo": 1}}, "known_errors": ["Against 9 binding energies of H, O and small molecules on Ru, Rh and Ir, derived from measurements, the mean absolute error was 0.33 eV (29% of the mean size) in rev-vdW-DF2, 0.49 (43%) in r²SCAN+rVV10, 0.33 (29%) in optB88-vdW and 0.29 (25%) in RPBE. In rev-vdW-DF2, all of them were too strong. RPBE's error is mostly that of NH₃ and two alkanes, which it binds too weakly or not at all. In rev-vdW-DF2, 7 differences between them of over 0.2 eV (0.61 on average) were 25% off, and 100% had the right sign. So rev-vdW-DF2 missed our pass mark (0.2 eV and 25%, with differences under 50% off and 85% right in sign). Trends between faces are barely tested. No measured case had a halogen, a precursor or a large ligand, or was on Mo or a compound.", "That check is of clean faces. Among spectators only two values were checked, water's binding among O on Ru and CO's barrier to burning among O on Rh (with 0.44 of a layer, against the measured 0.5), and the mean absolute error was 0.18 eV (20% of the mean size) in rev-vdW-DF2, 0.33 (37%) in r²SCAN+rVV10, 0.18 (21%) in optB88-vdW and 0.27 (30%) in RPBE. These are too few for a pass.", "A lower arrangement may exist. A fragment that is no step's reactant has seldom had such a start.", "Of 161 random states and tops on covered faces, a search twice as long from another seed found one lower by over 0.1 eV for 29 (18%), by 1.12 eV at most, and only a higher one for 25. It found one for 1 of the 2 that had none.", "In 14 random cases with no spin in the narrower cells, VASP's r²SCAN+rVV10 gave the saddles' heights over their two ends within 0.008 eV of this program's on average (1.0% of their mean size), and 0.04 eV at worst."], "search": "The learned potential PET-MAD relaxed 56 starts, and then 32 changes to the lowest. The starts brought the free molecule down onto the layer or into a hole in it, or took its poses from the clean face, so a lower form may lie behind a barrier. Some were set aside, as it broke up (4 starts). Another learned potential relaxed the lowest again. DFT relaxed 5 of the proposed structures.", "reaction": "H2(g) → H2*", "its_energy_eV": {"covered": {"rev-vdW-DF2": -0.4, "r²SCAN+rVV10": -0.61, "optB88-vdW": -0.23, "RPBE": -0.07, "range": "0.54 eV, 165% of their mean size (0.38 eV without RPBE)", "signs": "agree"}, "clean": {"rev-vdW-DF2": -0.4, "r²SCAN+rVV10": -0.49, "optB88-vdW": -0.35, "RPBE": -0.21}}, "rise_from_the_clean_face_eV": {"rev-vdW-DF2": 0.0, "r²SCAN+rVV10": -0.11, "optB88-vdW": 0.13, "RPBE": 0.14, "range": "0.25 eV, of values near zero (0.24 eV without RPBE)", "signs": "differ"}, "entrance": "PET-MAD pressed the molecule through the layer onto the slab and lifted it off in several ways, and DFT relaxed only the highest point of the lowest one or two, with the height of its centre held and springs that keep its bonds from stretching far, which can raise it. A point whose layer then moved by over 0.8 Å is passed over, so the easiest way in may be lower. It lay 5.6 Å from the slab, and at -0.04 eV against the free molecule in rev-vdW-DF2. So no clear barrier over the gas was seen, but the potential may hide one further in. The layer moved by up to 0.4 Å in that relaxation, so a point further in may lie higher.", "in_rev-vdW-DF2": {"bonded": "H to 1 Mo (×2)", "bonded_on_the_clean_face": "H to 1 Mo (×2)", "bonds_to_the_slab_Å": {"H1–Mo(s)": [1.89], "H2–Mo(s)": [1.87]}, "own_bonds_Å": {"H1–H2": 0.9}, "bader_charge_e": -0.21, "bader_charges_e": {"H1": -0.1, "H2": -0.11}, "work_function_eV": {"the_layer_alone": 3.74, "with_it": 3.67}, "wavenumbers_cm-1": "236 299 367 846 1570 2247", "to_the_nearest_spectators_Å": ["H2–H(l) 2.35", "H2–H(l) 2.78", "H1–H(l) 2.99"], "structure_Å": "H1 0.00 0.00 1.68; H2 0.49 -0.75 1.80; Mo(s) 0.47 -0.55 -0.06; H(l) 2.03 -2.08 2.97; H(l) -1.04 -2.78 2.92; H(l) -2.10 1.43 3.25"}, "notes": ["Some of the clean face's values are from a cell of another width."], "doubts": ["Some of these results are doubtful; see the notes after them."], "notes_on_the_results": {"doubts": ["On PET-MAD 17 of 40 starts of H2* on the clean face broke up, so it may split as it lands. Its state is only the lowest that stayed whole."]}, "run_times": ["a search for a fragment's layers with the learned potential PET-MAD (212 atoms): 4,289 s on 16 vCPUs (AMD EPYC).", "anneals by molecular dynamics, and relaxations with a learned potential, and not DFT (156 atoms): 136 s on one shared H100.", "relaxations with a learned potential, and not DFT, 2 runs (156 to 158 atoms): 3 s each on one shared H100.", "rev-vdW-DF2 relaxation of a slab in our DFT code, 9 runs (156 to 158 atoms): 357 to 1,678 s each on 16 vCPUs (AMD EPYC, Intel Xeon).", "a run of our DFT code that needed more memory, 4 runs (156 to 158 atoms): 304 to 732 s each on 16 vCPUs (AMD EPYC, Intel Xeon).", "rev-vdW-DF2 single point on a slab in our DFT code, with a search for lower electronic states, 4 runs (156 to 158 atoms): 426 to 1,094 s each on 32 vCPUs (AMD EPYC, Intel Xeon).", "a search for a fragment's poses with the learned potential PET-MAD (102 atoms): 205 s on 16 vCPUs (AMD EPYC).", "a search for a fragment's poses among spectators with the learned potential PET-MAD (158 atoms): 1,434 s on 16 vCPUs (AMD EPYC).", "r²SCAN+rVV10 single point on a slab in our DFT code, with a search for lower electronic states, 3 runs (156 to 158 atoms): 289 to 766 s each on 16 vCPUs (AMD EPYC, Intel Xeon).", "optB88-vdW single point on a slab in our DFT code, with a search for lower electronic states, 3 runs (156 to 158 atoms): 170 to 224 s each on 16 vCPUs (AMD EPYC, Intel Xeon).", "RPBE single point on a slab in our DFT code, with a search for lower electronic states, 3 runs (156 to 158 atoms): 87 to 149 s each on 16 vCPUs (AMD EPYC).", "rev-vdW-DF2 single point on a slab in our DFT code, with a search for lower electronic states (156 atoms): 78 s on 16 vCPUs (AMD EPYC).", "rev-vdW-DF2 force constants of an adsorbate by finite differences in our DFT code (158 atoms): 1,242 s on 16 vCPUs (Intel Xeon).", "rev-vdW-DF2 relaxation with a molecule's height held in our DFT code, with the learned potential PET-MAD choosing the steps, 2 runs (158 atoms): 349 to 864 s each on 16 vCPUs (AMD EPYC, Intel Xeon)."]}